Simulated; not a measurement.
{"formula": "In3GaO6", "space_group": "R-3", "property": "pair of antisites", "of": {"defect": "Ga and In on each other's sites", "charge": 0}, "method": {"name": "r²SCAN supercell, relaxed in a fixed cell", "program": "dft", "known_error": "It wasn't checked against measurement; in seven tests a larger cell changed it by up to 0.34 eV, and may change it by more where the two atoms aren't neighbours or leave their sites."}, "notes": ["Two nearby atoms of unlike elements, from among Ga and In, were exchanged in a supercell of 80 atoms that repeats every 10.6 Å, and all atoms were relaxed in the fixed cell.", "Only the neutral defect was calculated, though in a crystal with a gap a charged one may cost less.", "An element's sites are numbered in the order in which the structure lists them.", "The remaining notes are on the crystal's structure and ground state.", "The gap of an oxide of Zn, Cd, In or tetravalent Sn in r²SCAN is often half the real one."], "values": {"energy_to_exchange_two_nearby_atoms_eV": 0.68}, "structure": {"cell": {"a": 8.94, "c": 10.578}, "sites": [["In", "18f", 0.0426, 0.2667, 0.2067], ["Ga", "3a", 0, 0, 0], ["Ga", "3b", 0, 0, 0.5], ["O", "18f", 0.0241, 0.2036, 0.4026], ["O", "18f", 0.0268, 0.185, 0.883]], "relaxed_in": "r²SCAN", "starting_structure": "a calculated one from the Alexandria database"}, "ground_state": {"method": "r²SCAN", "program": "dft", "energy_above_hull_meV_per_atom": 20, "magnetic_order": "none"}, "notes_on_the_results": {"notes": ["The cheapest pair is Ga2–In (3.23 Å), whose exchange takes 0.68 eV.", "The mean distance to the atoms that were nearest to each site goes from 2.01 to 2.15 Å with In on Ga2's site (6 O) and from 2.19 to 2.06 Å with Ga on In's site (6 O, which end at 1.97 to 2.13 Å).", "The crystal's gap in r²SCAN is 2.03 eV, and the swap leaves no level deep in it, and no free electrons or holes.", "A learned potential (PET-OMat) gave DFT its first guesses, and found no other low minimum by pushing the atoms around this pair, leaving aside any in which it goes back. Also relaxed: Ga1–In (3.11 Å), 0.39 eV higher."]}, "run_times": {"this_property": ["The learned potential PET-OMat, relaxations of a supercell with an antisite pair (80 atoms, 2 defect positions): 44 s on 16 vCPUs (AMD EPYC).", "r²SCAN relaxation in a fixed cell, 3 runs (80 atoms, 2×2×2 k-mesh): from 31 s to 33 s (both of those: 4 steps) on 16 vCPUs (AMD EPYC), summing to 95 s.", "r²SCAN single point, 5 runs (80 atoms): from 40 s (2×2×2 k-mesh, spin-polarised) to 65 s (3×3×3 k-mesh) on 16 vCPUs (AMD EPYC), summing to 4.0 min.", "r²SCAN single point, 2 runs (20 atoms): 4 s (32 k-points) and 14 s (108 k-points) on 4 vCPUs (AMD EPYC).", "Together these used 1.7 vCPU-hours.", "Its runs, timed or not, include those on the perfect crystal."]}}